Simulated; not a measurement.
{"formula": "BaBr2", "space_group": "P-62m", "property": "lattice thermal conductivity", "of": {"temperature_K": 300}, "method": {"name": "the phonons' Boltzmann equation with three-phonon, four-phonon and isotope scattering, and wave-like tunnelling between branches, on forces from r²SCAN+rVV10", "program": "The DFT code, phono3py 4.13 and FourPhonon 1.3, with our own scripts for the force constants", "known_error": "In our test of r²SCAN near 300 K on 7 crystals with such strongly damped phonons, it was typically a factor of 1.4 from the measured value, and mostly too low."}, "notes": ["The conductivity is a mean over directions, for the perfect lattice as it is at 0 K, whether or not that survives to this temperature.", "The force constants were fitted to the forces in 100 randomly displaced supercells, with Born charges found by perturbation theory with r²SCAN.", "The strongest bonds set the cubic forces' share, which says little of a loosely held atom.", "The carriers' medians are weighted by the heat that each mode carries, and that of the free path needn't be the product of the other two. These medians follow whichever modes still carry the heat, so more scattering can raise them.", "Branches are counted from the lowest at each wavevector.", "The phonons' mesh has 1,215 wavevectors, and a listed mode's share of the heat is that of all its equivalent wavevectors together. The modes nearest Γ also stand for the longer waves that the mesh misses, so their shares, and those of the lowest frequencies, depend on the mesh. The four-phonon rates are sampled at random, so the lifetime and share of a mode that is scattered mostly that way can be far off.", "Tunnelling between branches is in the conductivity, and is left out of the shares of the heat and of the medians.", "An element's sites are numbered in the order in which the structure lists them.", "Wavevectors q are in the reciprocal axes of the conventional cell.", "The remaining notes are on the crystal's structure and ground state.", "The gap of a halide in r²SCAN+rVV10 is typically 25 to 35% too narrow, by our tests."], "caution": "Some of these results are doubtful; see the notes after them.", "values": {"conductivity_W_per_m_K": 0.6, "conductivity_by_axis_W_per_m_K": {"a": 0.54, "b": 0.54, "c": 0.71}, "isotopically_pure_conductivity_W_per_m_K": 0.6, "conductivity_in_100_nm_grains_W_per_m_K": 0.54, "conductivity_by_axis_within_one_100_nm_grain_W_per_m_K": {"a": 0.49, "b": 0.49, "c": 0.65}, "frequency_below_which_heat_is_carried_in_100_nm_grains_cm-1": {"50%": 43, "90%": 112}, "percent_of_heat_by_the_lowest_three_branches_in_100_nm_grains": 51, "lattice_thermal_diffusivity_mm2_per_s": 0.49, "isochoric_heat_capacity_MJ_per_m3_K": 1.22, "heat_carriers": {"median_free_path_nm": 4.4, "median_speed_km_per_s": 1.5, "median_lifetime_ps": 2.6, "percent_of_heat_capacity_that_carries_half_the_heat": 1.9}, "frequency_below_which_heat_is_carried_cm-1": {"50%": 34, "90%": 110}, "percent_of_heat_by_frequency_cm-1": {"0 to 20": 28, "20 to 40": 26, "40 to 60": 16, "60 to 80": 7, "80 to 100": 7, "100 to 120": 9, "120 to 140": 4, "over 140": 2}, "percent_of_heat_by_branch": {"1": 20, "2": 16, "3": 20, "4": 4, "5": 3, "6": 4, "7 to 27": 32}, "modes_that_carry_the_most_heat": [{"branch": 3, "at": "q = (1/9, 0, 0)", "equivalent_wavevectors": 6, "frequency_cm-1": 16, "speed_km_per_s": 3.2, "lifetime_ps": 18, "percent_of_heat": 5.4}, {"branch": 1, "at": "q = (1/9, 0, 1/15)", "equivalent_wavevectors": 12, "frequency_cm-1": 11, "speed_km_per_s": 1.6, "lifetime_ps": 32, "percent_of_heat": 3.9}, {"branch": 1, "at": "q = (1/9, 0, 0)", "equivalent_wavevectors": 6, "frequency_cm-1": 9, "speed_km_per_s": 1.8, "lifetime_ps": 38, "percent_of_heat": 3.4}, {"branch": 3, "at": "q = (1/9, 0, 1/15)", "equivalent_wavevectors": 12, "frequency_cm-1": 22, "speed_km_per_s": 3.2, "lifetime_ps": 6.9, "percent_of_heat": 3.4}, {"branch": 3, "at": "q = (0, 0, 1/15)", "equivalent_wavevectors": 2, "frequency_cm-1": 14, "speed_km_per_s": 3.0, "lifetime_ps": 27, "percent_of_heat": 2.3}, {"branch": 2, "at": "q = (1/9, 0, 1/15)", "equivalent_wavevectors": 12, "frequency_cm-1": 12, "speed_km_per_s": 1.7, "lifetime_ps": 13, "percent_of_heat": 1.9}, {"branch": 2, "at": "q = (1/9, 0, 0)", "equivalent_wavevectors": 6, "frequency_cm-1": 9, "speed_km_per_s": 1.8, "lifetime_ps": 19, "percent_of_heat": 1.8}, {"branch": 3, "at": "q = (1/9, 0, 2/15)", "equivalent_wavevectors": 12, "frequency_cm-1": 33, "speed_km_per_s": 3.0, "lifetime_ps": 4.0, "percent_of_heat": 1.4}], "heat_capacity_weighted_anharmonic_linewidth_percent_of_frequency": 5.4, "cubic_forces_at_classical_thermal_displacements_percent_of_harmonic": 21, "four_phonon_percent_of_heat_carrying_phonons_scattering": 16, "tunnelling_percent_of_conductivity": 27}, "structure": {"cell": {"a": 8.482, "c": 4.826}, "sites": [["Ba", "1a", 0, 0, 0], ["Ba", "2d", "1/3", "2/3", 0.5], ["Br", "3f", 0.4093, 0, 0], ["Br", "3g", 0.7435, 0, 0.5]], "relaxed_in": "r²SCAN+rVV10", "starting_structure": "a calculated one from the Materials Cloud three-dimensional crystals database, as copied in the data set Massive Atomic Diversity"}, "ground_state": {"method": "r²SCAN+rVV10", "program": "dft", "energy_above_hull_meV_per_atom": 0, "magnetic_order": "none"}, "notes_on_the_results": {"notes": ["The conductivity would be 17% higher without four-phonon scattering, and unchanged in the relaxation-time approximation.", "Our own correction for the longest sound waves, which phono3py's mesh samples poorly, gives 7% of the conductivity.", "The grains' walls are taken to scatter every phonon. The conductivity in grains includes 0.16 W/(m K) of tunnelling, which was calculated again with the walls' scattering added to the modes' widths. The values by axis within one grain include tunnelling.", "Tunnelling isn't calculated again for the mean values without four-phonon scattering and with one isotope of each element, but is held at 0.16 W/(m K).", "By the fitted force constants, the lowest optical mode at Γ is 43 cm⁻¹, moving the atoms mostly along c, with 100% of its kinetic energy on Ba (100% on Ba2); and the lowest mode of the waves that double the cell, at M, is 35 cm⁻¹, moving the atoms mostly along c, with 86% of its kinetic energy on Ba (86% on Ba2) and 14% on Br (13% on Br1). Under 40 cm⁻¹ the fit can be off by tens of cm⁻¹, and can hide a weak instability. A mode can be low because its atoms are heavy, so these shares needn't show which atom is held most loosely.", "At 300 K its phonons are strongly damped. Heat then also shifts their frequencies, which is left out, and can change the value by a third or more.", "A separate calculation of its harmonic spectrum, by frozen waves, found no imaginary mode at its own wavevectors."]}, "run_times": {"this_property": ["Drawing of randomly displaced supercells: 1 s on 4 vCPUs (Intel Xeon).", "r²SCAN+rVV10 single point, 40 runs: from 10 s (36 atoms, 2 k-points) to 17 s (45 atoms, 2 k-points) on 4 vCPUs (AMD EPYC), summing to 9.3 min.", "r²SCAN+rVV10 single point, 64 runs: from 4 s (27 atoms, 2×2×2 k-mesh) to 14 s (45 atoms, 2×2×2 k-mesh) on 16 vCPUs (AMD EPYC), summing to 8.3 min.", "r²SCAN DFPT permittivity and Born charges with their ground state (9 atoms, 45 k-points, further k-points of its own for the field's response): 28 s on 4 vCPUs (AMD EPYC).", "phono3py and FourPhonon, phonon Boltzmann transport with three-phonon scattering and randomly sampled four-phonon processes, after a fit of force constants to given forces (9 atoms, 1,215 three-phonon q-points): 3.2 min on 16 vCPUs (AMD EPYC).", "Together these used 3.7 vCPU-hours."]}}